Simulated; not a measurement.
{"formula": "NaNd2RuO6", "space_group": "P2_1/c", "property": "phonon spectrum", "method": {"name": "harmonic phonons by finite displacements in r²SCAN", "program": "Our DFT code for the forces and phonopy 4.13 for the interpolation, with our own scripts for the force constants and sums", "known_error": "In our tests of r²SCAN on magnetic insulators, mostly with a U, the highest optical frequency at Γ, without any longitudinal shift, was typically 1% from the measured one and at worst 35% (17 crystals), and the entropy, which lacks the spins' part, up to 22% too low (4)."}, "notes": ["The force constants are from frozen waves at 8 distinct wavevectors, on a superlattice that is at least 11 Å across.", "The LO–TO splitting is from Born charges and ε∞ found by perturbation theory in our DFT code with PBEsol+U, on the crystal as relaxed in PBEsol+U, with a U of 3.5 eV on Ru, so the longitudinal modes and the highest frequency are less sure than the rest.", "The sums over the modes are given whether or not the crystal survives to each temperature, and leave out anharmonicity, thermal expansion and the spins' part.", "The sums also lack the part of the 4f electrons that are held in the core.", "An instability between the calculated wavevectors could be missed, as could a weak one to a uniform strain.", "The Debye temperature is that of a Debye spectrum with the same mean frequency, and can lie far from the usual one, which rests on the sound waves.", "The dispersion's lines are in the reciprocal axes of the conventional cell, and run from Γ up to the wave that doubles the primitive cell. A point with * is interpolated, which is least sure for the lowest branches, and can make a real mode imaginary. At ζ = 0 the longitudinal modes have their shift for that direction.", "Wavevectors q are in the reciprocal axes of the conventional cell.", "Our tests of these vibrations against measurement had no crystal with a partly filled 4f shell in the core.", "The remaining notes are on the crystal's structure and ground state.", "Nd is calculated as trivalent, with its 4f electrons held in the core, so their moment and levels are left out. Its PAW file is pslibrary's, regenerated with an added f projector that was set by agreement with VASP.", "r²SCAN can choose the wrong magnetic order, or give one to a crystal that really has none."], "caution": "The crystal's structure or ground state is in some doubt; see the notes after the results.", "structure": {"cell": {"a": 5.501, "b": 5.923, "c": 9.564, "beta": 124.15}, "sites": [["Na", "2a", 0, 0, 0], ["Nd", "4e", 0.2266, 0.0725, 0.7472], ["Ru", "2d", 0.5, 0, 0.5], ["O", "4e", 0.1579, 0.1733, 0.4493], ["O", "4e", 0.2689, 0.7193, 0.4342], ["O", "4e", 0.3844, 0.0463, 0.2686]], "relaxed_in": "r²SCAN", "starting_structure": "a measured one from the Crystallography Open Database"}, "values": {"has_imaginary_modes": false, "highest_frequency_cm-1": 685, "optical_frequencies_at_gamma_cm-1": [75, 98, 99, 100, 112, 126, 127, 127, 148, 157, 160, 165, 168, 169, 190, 218, 230, 235, 253, 253, 254, 264, 268, 280, 288, 289, 296, 299, 301, 328, 337, 338, 353, 377, 378, 385, 393, 399, 416, 436, 438, 444, 445, 488, 490, 522, 523, 526, 550, 551, 557, 564, 569, 590, 618, 676, 681], "frequencies_at_zone_boundary_cm-1": {"q = (0, 0, 1/2)": [58, 58, 66, 66, 84, 84, 108, 108, 120, 120, 137, 137, 160, 160, 175, 175, 198, 198, 218, 218, 238, 238, 248, 248, 266, 266, 277, 277, 301, 301, 315, 315, 334, 334, 342, 342, 379, 379, 391, 391, 427, 427, 440, 440, 449, 449, 488, 488, 524, 524, 542, 542, 562, 562, 562, 562, 653, 653, 680, 680], "q = (1/2, 0, 0)": [66, 75, 81, 84, 88, 92, 96, 99, 103, 104, 116, 132, 171, 174, 185, 186, 187, 194, 200, 202, 232, 234, 235, 247, 256, 275, 281, 291, 296, 298, 311, 315, 322, 323, 338, 351, 387, 390, 390, 394, 420, 425, 431, 434, 445, 464, 486, 494, 515, 524, 536, 547, 553, 561, 571, 582, 643, 658, 683, 685], "q = (0, 1/2, 1/2)": [69, 69, 78, 78, 83, 83, 107, 107, 114, 114, 133, 133, 169, 169, 189, 189, 194, 194, 197, 197, 234, 234, 247, 247, 264, 264, 280, 280, 289, 289, 314, 314, 330, 330, 359, 359, 379, 379, 395, 395, 408, 408, 429, 429, 469, 469, 487, 487, 516, 516, 546, 546, 559, 559, 571, 571, 654, 654, 681, 681], "q = (1/2, 1/2, 1/2)": [70, 70, 82, 82, 88, 88, 100, 100, 111, 111, 139, 139, 151, 151, 171, 171, 182, 182, 189, 189, 242, 242, 247, 247, 258, 258, 287, 287, 287, 287, 316, 316, 348, 348, 357, 357, 386, 386, 396, 396, 405, 405, 425, 425, 465, 465, 475, 475, 537, 537, 562, 562, 565, 565, 588, 588, 625, 625, 680, 680], "q = (1/2, 1/2, 0)": [70, 70, 79, 79, 88, 88, 96, 96, 115, 115, 122, 122, 169, 169, 180, 180, 181, 181, 188, 188, 239, 239, 248, 248, 260, 260, 271, 271, 298, 298, 328, 328, 337, 337, 353, 353, 389, 389, 394, 394, 403, 403, 428, 428, 465, 465, 472, 472, 533, 533, 547, 547, 583, 583, 604, 604, 610, 610, 682, 682], "q = (0, 1/2, 0)": [71, 71, 81, 81, 100, 100, 110, 110, 118, 118, 121, 121, 150, 150, 183, 183, 188, 188, 206, 206, 233, 233, 254, 254, 266, 266, 286, 286, 290, 290, 300, 300, 344, 344, 357, 357, 379, 379, 389, 389, 414, 414, 428, 428, 471, 471, 479, 479, 527, 527, 543, 543, 569, 569, 586, 586, 641, 641, 680, 680], "q = (1/2, 0, 1/2)": [74, 74, 82, 82, 86, 86, 100, 100, 104, 104, 135, 135, 158, 158, 181, 181, 192, 192, 196, 196, 242, 242, 247, 247, 257, 257, 283, 283, 295, 295, 321, 321, 327, 327, 344, 344, 385, 385, 401, 401, 411, 411, 435, 435, 460, 460, 474, 474, 527, 527, 546, 546, 568, 568, 580, 580, 643, 643, 683, 683]}, "dispersion_cm-1": {"(ζ, 0, 0)": {"ζ = 0": [0, 0, 0, 75, 98, 99, 100, 112, 126, 127, 127, 148, 157, 160, 165, 169, 190, 198, 218, 230, 235, 253, 253, 256, 268, 275, 280, 288, 291, 296, 299, 307, 328, 338, 340, 353, 377, 378, 386, 393, 416, 436, 438, 444, 445, 474, 488, 490, 523, 526, 532, 550, 554, 557, 564, 590, 618, 659, 676, 681], "ζ = 1/4*": [53, 62, 75, 83, 91, 91, 100, 105, 106, 115, 128, 142, 156, 169, 171, 179, 183, 192, 198, 214, 234, 242, 247, 259, 262, 270, 277, 284, 299, 300, 316, 318, 330, 331, 333, 347, 380, 385, 391, 396, 418, 418, 439, 439, 447, 476, 481, 483, 520, 532, 535, 549, 552, 564, 568, 585, 628, 659, 678, 682], "ζ = 1/2": [66, 75, 81, 84, 88, 92, 96, 99, 103, 104, 116, 132, 171, 174, 185, 186, 187, 194, 200, 202, 232, 234, 235, 247, 256, 275, 281, 291, 296, 298, 311, 315, 322, 323, 338, 351, 387, 390, 390, 394, 420, 425, 431, 434, 445, 464, 486, 494, 515, 524, 536, 547, 553, 561, 571, 582, 643, 658, 683, 685]}, "(0, ζ, 0)": {"ζ = 0": [0, 0, 0, 75, 98, 99, 100, 112, 126, 127, 127, 148, 157, 160, 165, 168, 172, 204, 218, 230, 245, 253, 253, 260, 264, 268, 284, 288, 289, 296, 300, 301, 328, 337, 350, 353, 378, 385, 391, 393, 399, 416, 438, 441, 445, 477, 488, 490, 522, 523, 550, 551, 557, 561, 569, 590, 614, 657, 676, 681], "ζ = 1/4*": [43, 46, 71, 77, 97, 98, 103, 115, 117, 121, 124, 143, 154, 156, 171, 176, 177, 193, 214, 215, 241, 246, 255, 255, 262, 273, 283, 284, 293, 294, 297, 302, 337, 346, 348, 353, 377, 385, 388, 393, 403, 418, 432, 433, 457, 477, 482, 485, 525, 527, 543, 547, 560, 563, 575, 607, 611, 654, 677, 681], "ζ = 1/2": [71, 71, 81, 81, 100, 100, 110, 110, 118, 118, 121, 121, 150, 150, 183, 183, 188, 188, 206, 206, 233, 233, 254, 254, 266, 266, 286, 286, 290, 290, 300, 300, 344, 344, 357, 357, 379, 379, 389, 389, 414, 414, 428, 428, 471, 471, 479, 479, 527, 527, 543, 543, 569, 569, 586, 586, 641, 641, 680, 680]}, "(0, 0, ζ)": {"ζ = 0": [0, 0, 0, 75, 98, 99, 100, 112, 126, 127, 127, 157, 160, 160, 165, 169, 190, 193, 218, 230, 235, 253, 253, 255, 265, 268, 280, 288, 296, 299, 300, 305, 328, 338, 338, 357, 377, 378, 393, 395, 416, 436, 438, 440, 444, 445, 488, 492, 523, 526, 526, 550, 557, 560, 564, 590, 618, 659, 676, 681], "ζ = 1/4*": [30, 35, 54, 74, 91, 91, 101, 113, 121, 123, 127, 150, 159, 162, 168, 183, 188, 196, 214, 227, 235, 248, 249, 252, 265, 266, 281, 283, 292, 302, 306, 315, 329, 339, 340, 348, 377, 380, 392, 393, 420, 432, 440, 440, 446, 448, 488, 491, 522, 525, 531, 552, 553, 561, 564, 576, 635, 659, 678, 681], "ζ = 1/2": [58, 58, 66, 66, 84, 84, 108, 108, 120, 120, 137, 137, 160, 160, 175, 175, 198, 198, 218, 218, 238, 238, 248, 248, 266, 266, 277, 277, 301, 301, 315, 315, 334, 334, 342, 342, 379, 379, 391, 391, 427, 427, 440, 440, 449, 449, 488, 488, 524, 524, 542, 542, 562, 562, 562, 562, 653, 653, 680, 680]}}, "density_of_states": {"bin_width_cm-1": 40, "percent_of_modes": [0, 5, 11, 5, 10, 5, 9, 8, 7, 7, 7, 5, 2, 7, 5, 2, 2, 3]}, "mean_frequency_cm-1": 325, "mean_frequency_by_element_cm-1": {"Na": 264, "Nd": 130, "Ru": 265, "O": 410}, "debye_temperature_of_the_mean_frequency_K": 623, "widest_gap_cm-1": 21, "branch_groups": [{"branches": 36, "range_cm-1": [0, 359], "kinetic_energy_percent": {"O": 39, "Nd": 33, "Na": 16, "Ru": 13}}, {"branches": 12, "range_cm-1": [377, 494], "kinetic_energy_percent": {"O": 92}}, {"branches": 10, "range_cm-1": [515, 666], "kinetic_energy_percent": {"O": 91}}, {"branches": 2, "range_cm-1": [676, 685], "kinetic_energy_percent": {"O": 99}}], "zero_point_energy_meV_per_atom": 60.4, "vibrational_free_energy_meV_per_atom": {"50 K": 60, "100 K": 58, "200 K": 48, "298 K": 30, "600 K": -63, "1000 K": -242}, "vibrational_entropy_J_per_K_mol_atoms": {"50 K": 1.6, "100 K": 5.6, "200 K": 14.1, "298 K": 21.3, "600 K": 36.6, "1000 K": 48.9}, "isochoric_heat_capacity_J_per_K_mol_atoms": {"50 K": 3.4, "100 K": 8.6, "200 K": 16.1, "298 K": 19.9, "600 K": 23.4, "1000 K": 24.4}, "isochoric_specific_heat_at_298_K_J_per_g_K": 0.39, "mean_on_site_force_constant_N_per_m": {"Na": 101, "Nd": 193, "Ru": 573, "O": 180}, "rms_displacement_along_one_axis_at_298_K_Å": {"Na": 0.085, "Nd": 0.075, "Ru": 0.06, "O": 0.086}, "rms_displacement_along_one_axis_at_0_K_Å": {"Na": 0.055, "Nd": 0.034, "Ru": 0.03, "O": 0.057}, "rms_displacement_by_axis_at_298_K_Å": {"Na": {"a": 0.087, "b": 0.085, "c": 0.081}, "Nd": {"a": 0.079, "b": 0.069, "c": 0.077}, "Ru": {"a": 0.061, "b": 0.059, "c": 0.06}, "O": {"a": 0.086, "b": 0.082, "c": 0.088}}}, "ground_state": {"method": "r²SCAN", "program": "our DFT code", "energy_above_hull_meV_per_atom": 0, "magnetic_order_without_4f_moments": "antiferromagnetic"}, "notes_on_the_results": {"notes": ["The optical frequencies at Γ are without the shift of the longitudinal modes, which takes none above the highest.", "The zone's boundary is listed only where a wave doubles the cell. The softest mode there has 61% of its kinetic energy on Nd, 18% on Ru and 17% on O, and moves the atoms mostly along a.", "The forces are those of its calculated antiferromagnetic order at 0 K.", "The remaining notes are on the crystal's structure and ground state.", "Without a U, the gap in r²SCAN of a compound with moments on an open d shell can be several times too narrow.", "The ground state leaves out spin–orbit coupling, which is strong on Ru, and can change or remove the moments, and with them the order and any gap."]}, "run_times": {"this_property": ["Our DFT code, r²SCAN single point, 146 runs (spin-polarised): from 22 s (20 atoms, 96 k-points) to 89 s (40 atoms, 48 k-points) on 16 vCPUs (AMD EPYC), summing to 2.2 h.", "Our DFT code, PBEsol+U single point (20 atoms, 36 k-points, spin-polarised): 33 s on 4 vCPUs (AMD EPYC).", "Our DFT code, PBEsol+U single point (20 atoms, 160 k-points, spin-polarised): 35 s on 16 vCPUs (AMD EPYC).", "Our DFT code, PBEsol+U relaxation (20 atoms, 36 k-points, spin-polarised, 6 steps): 44 s on 16 vCPUs (AMD EPYC).", "Our DFT code, PBEsol+U single point with band energies, 2 runs (20 atoms, 160 k-points, spin-polarised): 33 s (bands at 38 k-points) and 59 s (bands at 147 k-points) on 16 vCPUs (AMD EPYC).", "Our DFT code, PBEsol+U DFPT permittivity and Born charges with their ground state (20 atoms, 60 k-points, 144-point k-mesh for the field's response in a reduced basis, spin-polarised): 4.0 min on 16 vCPUs (AMD EPYC).", "phonopy, phonon spectrum and thermal properties from given force constants (20 atoms): 5 s on 4 vCPUs (AMD EPYC).", "phonopy, phonon density of states from given force constants (20 atoms): 3 s on 4 vCPUs (AMD EPYC).", "phonopy, phonon dispersion from given force constants (20 atoms): 2 s on 4 vCPUs (AMD EPYC).", "Together these used 37 vCPU-hours."]}}